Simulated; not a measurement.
{"formula": "Sc5Ni4Ga", "space_group": "P4/mmm", "property": "electron–phonon coupling and superconductivity", "method": {"name": "Harmonic phonons and their coupling to the electrons by linear response in r²SCAN, without spin–orbit coupling, and then the isotropic Eliashberg equations, with an assumed μ* of 0.13, the conventional value (arXiv:cond-mat/9604124), which we take at the phonons' root mean square energy", "program": "dft", "known_error": "In our tests on 39 superconductors it gave 0.3 to 5.5 times the measured transition temperature, and typically 1.3 times, on 20 its λ was typically 1.5 times the value inferred from experiment, and a few metals that hardly superconduct, or don't, got transitions of up to 12 K."}, "notes": ["The mesh of phonons stands for a supercell 13 Å wide. The electrons' smearing of 0.4 eV, with which the phonons were calculated, can hide a weak charge-density wave. For the sums over the Fermi surface, the phonons and their coupling were interpolated onto a much denser mesh.", "A transition temperature of zero means that none was found down to 0.1 K."], "structure": {"cell": {"a": 3.167, "c": 16.152}, "sites": [["Sc", "1a", 0, 0, 0], ["Sc", "2g", 0, 0, 0.1945], ["Sc", "2g", 0, 0, 0.3875], ["Ni", "2h", 0.5, 0.5, 0.0972], ["Ni", "2h", 0.5, 0.5, 0.2935], ["Ga", "1d", 0.5, 0.5, 0.5]], "relaxed_in": "r²SCAN", "starting_structure": "a calculated one from the Alexandria database"}, "values": {"electron_phonon_coupling_lambda": 0.35, "lambda_by_the_element_that_moves": {"Sc": 0.11, "Ni": 0.2, "Ga": 0.04}, "three_lowest_branches_share_of_lambda_percent": 28, "most_strongly_coupled_share_of_the_zone_that_gives_half_of_lambda_percent": 44, "superconducting_temperature_K": 0.0, "superconducting_temperature_at_other_mu_star_K": {"0.10": 0.23, "0.16": 0}, "superconducting_temperature_anisotropic_K": 0.0, "sommerfeld_coefficient_with_phonon_enhancement_mJ_per_K2_per_mol_of_formula_units": 20, "states_of_both_spins_at_fermi_level_per_eV_per_atom": 0.63, "plasma_energy_eV": 5.2, "root_mean_square_fermi_speed_1e6_m_per_s": 0.52, "coupling_weighted_logarithmic_mean_phonon_energy_meV": 13, "coupling_weighted_root_mean_square_phonon_energy_meV": 17, "lambda_times_mean_square_phonon_energy_meV2": 100, "phonon_energy_below_which_half_of_lambda_lies_meV": 12, "highest_phonon_energy_meV": 35}, "ground_state": {"method": "r²SCAN", "program": "dft", "energy_above_hull_meV_per_atom": 15, "magnetic_order": "none"}, "notes_on_the_results": {"notes": ["With an eighth of the points on the mesh for the Fermi surface, λ comes out 1% lower. The full mesh's density of states is within 3% of the converged one. The phonons' own mesh wasn't refined. At q = (0, 0, 0.5), q = (0.5, 0, 0.5) and q = (0.5, 0.5, 0.5) in the reciprocal axes of the cell that is given, where a distortion would double the primitive cell, the phonons are merely interpolated, so an instability there could be missed."]}, "run_times": {"this_property": ["r²SCAN single point, 2 runs (10 atoms): 10 s (50 k-points) and 26 s (512 k-points) on 4 vCPUs (Intel Xeon).", "r²SCAN relaxation, 2 runs (10 atoms, 4 steps): 8 s (288 k-points) and 10 s (512 k-points) on 16 vCPUs.", "r²SCAN DFPT electron–phonon coupling with its ground state, Boltzmann resistivity and Eliashberg equations (10 atoms, 432 k-points, 16-point q-mesh, 8,192-point fine k- and q-mesh): 24 min on 60 vCPUs (Intel Xeon).", "Together these used 24 vCPU-hours."]}}